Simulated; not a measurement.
{"formula": "Na2Li2B2O5", "space_group": "Cmcm", "property": "electric field gradients and quadrupole couplings", "method": {"name": "r²SCAN", "program": "dft", "known_error": "In our tests on 74 crystals, 83 quadrupole couplings of various elements lay typically 10% from the measured ones, and within 25% four times in five, though small ones can be far off."}, "notes": ["The gradients are for atoms at rest. Vzz is the tensor's principal value of largest size. A coupling is the size of eQVzz/h, for the isotope's tabulated quadrupole moment Q (Stone, IAEA, INDC(NDS)-0833, 2021). A site's number counts its element's sites in the structure's order.", "The remaining notes are on the crystal's structure and ground state.", "The gap in r²SCAN is typically 20 to 30% too narrow, by our tests."], "caution": "Some of these results are doubtful; see the notes after them.", "structure": {"cell": {"a": 3.275, "b": 9.978, "c": 13.365}, "sites": [["Na", "4a", 0, 0, 0], ["Na", "4c", 0, 0.1235, 0.25], ["Li", "8f", 0, 0.2899, 0.5688], ["B", "8f", 0, 0.4105, 0.1523], ["O", "4c", 0, 0.3552, 0.25], ["O", "8f", 0, 0.3179, 0.0764], ["O", "8f", 0, 0.4561, 0.6355]], "relaxed_in": "r²SCAN", "starting_structure": "a measured one from the Crystallography Open Database"}, "values": {"sites": {"Na1": {"Vzz_1e21_V_per_m2": 1.23, "asymmetry": 0.17, "isotope": "23Na", "quadrupole_coupling_size_MHz": 3.08, "highest_NQR_line_MHz": 1.55}, "Na2": {"Vzz_1e21_V_per_m2": 0.42, "asymmetry": 0.95, "isotope": "23Na", "quadrupole_coupling_size_MHz": 1.05, "highest_NQR_line_MHz": 0.601}, "Li": {"Vzz_1e21_V_per_m2": 0.083, "asymmetry": 0.53, "isotope": "7Li", "quadrupole_coupling_size_MHz": 0.081, "highest_NQR_line_MHz": 0.042}, "B": {"Vzz_1e21_V_per_m2": 2.6, "asymmetry": 0.43, "Vzz_axis": "along a", "isotope": "11B", "quadrupole_coupling_size_MHz": 2.56, "highest_NQR_line_MHz": 1.32}, "O1": {"Vzz_1e21_V_per_m2": 8.83, "asymmetry": 0.54, "isotope": "17O", "quadrupole_coupling_size_MHz": 5.46, "highest_NQR_line_MHz": 1.56}, "O2": {"Vzz_1e21_V_per_m2": -6.45, "asymmetry": 0.6, "isotope": "17O", "quadrupole_coupling_size_MHz": 3.99, "highest_NQR_line_MHz": 1.13}, "O3": {"Vzz_1e21_V_per_m2": -6.87, "asymmetry": 0.53, "isotope": "17O", "quadrupole_coupling_size_MHz": 4.25, "highest_NQR_line_MHz": 1.21}}}, "ground_state": {"method": "r²SCAN", "program": "dft", "energy_above_hull_meV_per_atom": 0, "magnetic_order": "none"}, "notes_on_the_results": {"notes": ["By Löwdin's projections, B's p orbital along the axis of Vzz holds 0.58 electrons, and the two across it 0.65 each on average. These counts move charge from anions to cations, so they compare only between sites with like neighbours, and to about 0.03 electron. In our tests an imbalance of under 0.2 electron followed the gradient poorly.", "Where the asymmetry is near 1, Vzz's sign and axis say little."]}, "run_times": {"this_property": ["r²SCAN single point with electric field gradients (22 atoms, 192 k-points): 17 s on 4 vCPUs (AMD EPYC).", "r²SCAN single point (22 atoms, 192 k-points): 22 s on 4 vCPUs (AMD EPYC).", "Together these used 2.6 vCPU-minutes."]}}